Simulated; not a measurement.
{"formula": "Pr3Si2S8I", "space_group": "C2/c", "property": "band gap", "method": {"name": "HSE06, without phonons or spin–orbit coupling, but for the values that name the coupling", "program": "our DFT code", "known_error": "In our tests on six semiconductors with 4f electrons in the core, HSE06's gap was narrower than the measured one, mostly an edge of absorption, by 0.35 eV on average and by up to 0.6."}, "notes": ["HSE06's band edges were sought on its k-mesh, at points where the ground state's bands lie at or near their edges, and where its own levels pointed to a narrower gap. So a place that symmetry doesn't fix is usually taken from those bands, and is only rough.", "Real 4f levels can lie within the gap, and absorb light below it.", "Coordinates of k are in the reciprocal axes of the conventional cell.", "The remaining notes are on the crystal's structure and ground state.", "Pr is calculated as trivalent, with its 4f electrons held in the core, so their moment and levels are left out. Its PAW file is pslibrary's, regenerated with an added f projector that was set by agreement with VASP.", "The ground state's values with spin–orbit coupling are our DFT code's without it, plus the changes that VASP finds in r²SCAN, since our DFT code can't add it with our PAW files that hold 4f electrons in the core."], "values": {"band_gap_eV": 3.53, "gap_type": "indirect, but nearly direct", "valence_top_at": "Γ", "conduction_bottom_at": "near k = (0.21, 0, 0.45)", "least_direct_gap_eV": 3.55, "least_direct_gap_at": "Γ", "band_gap_with_spin_orbit_eV": 3.45, "least_direct_gap_with_spin_orbit_eV": 3.47}, "structure": {"cell": {"a": 16.066, "b": 7.902, "c": 10.925, "beta": 97.8}, "sites": [["Pr", "4e", 0, 0.0963, 0.25], ["Pr", "8f", 0.1981, 0.3778, 0.6818], ["Si", "8f", 0.16, 0.0367, 0.0298], ["S", "8f", 0.0688, 0.1524, 0.5441], ["S", "8f", 0.1455, 0.2435, 0.1471], ["S", "8f", 0.1498, 0.0991, 0.8404], ["S", "8f", 0.2189, 0.4309, 0.4149], ["I", "4e", 0, 0.5129, 0.25]], "relaxed_in": "r²SCAN", "starting_structure": "a measured one from the Crystallography Open Database"}, "ground_state": {"method": "r²SCAN", "program": "our DFT code", "energy_above_hull_meV_per_atom": 0, "band_gap_eV": 2.99, "band_gap_with_spin_orbit_eV": 2.9, "magnetic_order_without_4f_moments": "none"}, "notes_on_the_results": {"notes": ["At their nearest, the two edges' k-points lie 0.28 Å⁻¹ apart.", "The gap with spin–orbit coupling is HSE06's, less the 0.08 eV that the coupling takes from the gap in VASP's r²SCAN on this structure. That is only an estimate. The least direct gap with it is estimated in the same way. The coupling can't be added in our DFT code, since our PAW files with 4f electrons in the core are only scalar-relativistic."]}, "run_times": {"this_property": ["Our DFT code, HSE06 single point with band energies (28 atoms, 18 k-points, bands at 5 k-points): 5.1 min on 32 vCPUs (AMD EPYC)."]}}